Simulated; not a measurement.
{"title": "Selective deposition: the packing of a layer of OctSH [1-octanethiol] on amorphous Al₂O₃ with 7.2 OH per nm²", "series": [{"series": "Selective deposition: a layer of OctSH [1-octanethiol] on each surface", "what_changes": "the surface"}, {"series": "Selective deposition: a layer of each inhibitor on amorphous Al₂O₃ with 7.2 OH per nm²", "what_changes": "the inhibitor"}], "layer": "a layer of C₈H₁₇S from OctSH, held by S–Al bonds, in place of some of the face's OH", "equation": "OctSH + OH* → C₈H₁₇S* + H₂O", "notation": "A star marks what is bound to the surface.", "method": {"slab": "The slab was cut from a glass that the learned potential PET-MAD-S 1.6 quenched from the melt, and that r²SCAN+rVV10 relaxed to zero stress. Its lower part is held, and carries three split water molecules. That potential placed the water, and annealed the slab, and r²SCAN+rVV10 then chose among several forms. For this record DFT relaxed all but the 52 held atoms of the slab's 111 (Al₃₆H₁₄O₆₁), in a periodic cell of 10.36 by 10.70 Å at 90° (1.11 nm²) that is 37.5 Å high.", "dft": "Plane-wave PAW DFT, with a cutoff of 540 eV (around which the plane waves fade out), the Γ point alone, Gaussian smearing of 0.01 eV and a dipole correction. Each gas is one molecule in a box, at the same cutoff. Structures were converged on r²SCAN+rVV10's own forces, nearly always to 0.04 eV/Å, and to 0.1 unless a doubt says otherwise, by our optimiser, in which a learned potential only chooses the next point. Each energy is then a single point with a search for lower electronic states, magnetic ones included. The values in HSE06-D3(BJ), optB88-vdW, rev-vdW-DF2 and ωB97M-V are such single points on r²SCAN+rVV10's structures, and not those methods' own minima or saddles.", "form": "Its form is the product of a first reaction on the clean face: condensation of its S–H with the face's O–H group.", "search": "Molecules were added one at a time, from 477 starts in all, which the potential PET-MAD (PET-MAD-S 1.6, learned from r²SCAN without spin), with D3(BJ) added, relaxed and ranked. In that search each took the lowest site that was left, and the earlier ones kept theirs, though DFT may have preferred other sites at each coverage. The best were also annealed from 450 K with a second learned potential. At each listed coverage DFT took a few steps from the best few of each search, and relaxed the lowest. A lower packing may exist.", "lower_forms": "In r²SCAN+rVV10, a start from the packing of an inhibitor with other tails found the cell with 3 molecules 0.08 eV lower and the cell with 5 molecules 0.47 eV lower. DFT relaxed each such form, in which molecules or protons have moved, and perhaps some of the face's own atoms and bonds. The energies below are the lowest forms', but the structures, their other properties and the run times are the first search's. The energy of taking one molecule from the full layer, or of filling its hole, doesn't use that other inhibitor's packing."}, "known_errors": ["This method's transition states missed our check against measurements: r²SCAN+rVV10 put 18 of 19, mostly of small molecules on silicon and metals, lower against the gas than experiments do, and was off by 0.38 eV on average (76% of their mean size, or 3.7 decades in a rate at 250 °C), and rev-vdW-DF2 by 0.30 eV (59%). A second check judged r²SCAN+rVV10's mean errors by pass marks that we fixed beforehand. Its measurements are mostly of small molecules, and its desorptions mostly of weakly bound ones, near 200 K. The 55 free-energy barriers to desorption from metals were 22% off, mostly too high, which passes, but is no better than guessing one value for all (rev-vdW-DF2 was 30% off, mostly too low, and misses). Without Au and Ag r²SCAN+rVV10's error is 32%, which would miss. The 31 on bare oxides and graphite were 18% off, which passes (rev-vdW-DF2 was 29% off, and misses). The 20 prefactors of desorption were 1.5 decades off, mostly too high, which only just passes, but is no better than guessing one value for all. The 16 free-energy barriers to a first reaction on metals were 26% off, mostly too low, which misses (rev-vdW-DF2 was 26% off, mostly too low, and misses). The 14 free-energy barriers to a layer's decomposition on metals were 51% off, mostly too high, which misses, and is no better than guessing one value for all (rev-vdW-DF2 was 50% off, and misses). The worst was four times too high, in a perfect layer that left its fragments no free site, and 3 more layers gave no value. The 10 chances that a precursor reacts at a collision were 4.2 decades off, too high in 8, which misses, and is no better than guessing one value for all (rev-vdW-DF2 was 4.0 decades off, too high in 8, and misses). About half of those references are our estimates from the dose that saturates a face, whereas the calculation is for its best site. The 12 chances that H₂ or CH₄ reacts at a collision with a metal were 1.6 decades off, too high in 12, which passes (rev-vdW-DF2 was 1.0 decades off, too high in 10, and passes). The 43 full layers' densities were 27% off, which misses. On metals the outcome was right for 42 of 43 molecules that react on heating, and 18 of 27 that leave whole, which misses. Another 5 of its slowest cases hadn't ended. No rate was checked for a precursor of Mo, Ru or Hf, on a native oxide, or for any precursor on a layer.", "Of 30 random early layers that were searched again, twice as hard and from another seed, 28 (nine on conductors) were compared in r²SCAN+rVV10, as the other two had since been given another form. The full layer's count changed in 10 (36%), by one molecule in seven and by two in three, so its density is rough. At the same coverage the mean energy of adding moved by 0.05 eV on average (4% of its mean size), either way. The first molecule's moved by over 0.1 eV in five, and by 0.69 eV (32%) at most.", "This is one patch of 1.1 nm² of one glass, whose sites differ from each other and from other patches'.", "Every molecule takes one form, that of the first on the clean face, and counts only if it lies about as close to the face as that. Later reactions, such as further bonds to the face or cross-links, are left out, as are the barriers to adding each molecule. The cell holds a whole number of molecules, so the density comes in steps of 0.90 per nm². A real layer has disorder and gaps that so small a cell can't show.", "Energies are electronic ones, extrapolated to no smearing, with no zero-point, thermal or entropy terms and no spin–orbit coupling. They hold for this slab and coverage, and the slab's size wasn't varied for this case.", "These are calculated steps on ideal slabs, and no forecast of whether or where a film grows, even where the methods agree. A rule that we built on such steps called 22 of 50 published cases of selective deposition rightly (44%), where always saying “no selectivity” gets 25.", "The Al₂O₃ slab isn't in its lowest form. The values here count from the slab as it was prepared, unless they say otherwise."], "coverages": {"about": "An energy of adding is the equation's, for each molecule that was added since the row before, and is negative where that is favourable. Heights are those of each molecule's top atom above the clean face's four highest heavy atoms. The hidden share and the widest opening (a circle's diameter) are of the molecules' van der Waals spheres, seen from straight above. The spacing is the mean distance to the nearest molecule's foot. Charges are Bader's, for each molecule's largest fragment. All but the energies are r²SCAN+rVV10's.", "in_order": [{"molecules": 0, "per_nm2": 0.0, "protons_on_the_face": {"O–H": 8}, "dipole_e_Å": -0.24, "levels_from_the_vacuum_eV": {"highest_filled": -6.72, "lowest_empty": -2.13}}, {"molecules": 1, "per_nm2": 0.9, "energy_of_adding_eV": {"r²SCAN+rVV10": -0.32, "rev-vdW-DF2": -0.27, "optB88-vdW": -0.52, "HSE06-D3(BJ)": -0.57, "ωB97M-V": -0.42}, "bonds_to_the_face": {"S–Al": {"for_each_molecule": 1.0, "mean_Å": 2.21}}, "heights_Å": [3.3], "spacing_Å": 10.4, "hidden_share": 0.5, "widest_opening_Å": 5.4, "charge_e": -0.81, "protons_on_the_face": {"O–H": 7}, "dipole_e_Å": -0.34, "levels_from_the_vacuum_eV": {"highest_filled": -5.36, "lowest_empty": -2.29}}, {"molecules": 2, "per_nm2": 1.8, "bonds_to_the_face": {"S–Al": {"for_each_molecule": 1.0, "mean_Å": 2.29}}, "heights_Å": [3.4, 5.7], "spacing_Å": 5.2, "hidden_share": 0.86, "widest_opening_Å": 1.9, "charge_e": -0.78, "protons_on_the_face": {"O–H": 6}, "dipole_e_Å": -0.4, "levels_from_the_vacuum_eV": {"highest_filled": -5.4, "lowest_empty": -2.36}}, {"molecules": 3, "per_nm2": 2.7, "bonds_to_the_face": {"S–Al": {"for_each_molecule": 1.0, "mean_Å": 2.29}}, "heights_Å": [4.5, 6.8, 8.3], "spacing_Å": 4.9, "hidden_share": 0.96, "widest_opening_Å": 1.1, "charge_e": -0.75, "protons_on_the_face": {"O–H": 5}, "dipole_e_Å": -0.45, "levels_from_the_vacuum_eV": {"highest_filled": -5.51, "lowest_empty": -2.43}}, {"molecules": 4, "per_nm2": 3.6, "bonds_to_the_face": {"S–Al": {"for_each_molecule": 1.5, "mean_Å": 2.39}}, "heights_Å": [7.1, 7.2, 8.9, 9.1], "spacing_Å": 4.0, "hidden_share": 1.0, "widest_opening_Å": 0.0, "charge_e": -0.78, "protons_on_the_face": {"O–H": 4}, "dipole_e_Å": -0.25, "levels_from_the_vacuum_eV": {"highest_filled": -5.06, "lowest_empty": -2.1}}, {"molecules": 5, "per_nm2": 4.5, "is": "the full layer", "bonds_to_the_face": {"S–Al": {"for_each_molecule": 1.6, "mean_Å": 2.36}}, "heights_Å": [8.4, 8.5, 9.2, 9.6, 10.1], "spacing_Å": 3.6, "hidden_share": 1.0, "widest_opening_Å": 0.0, "charge_e": -0.78, "protons_on_the_face": {"O–H": 3}, "dipole_e_Å": -0.12, "levels_from_the_vacuum_eV": {"highest_filled": -5.04, "lowest_empty": -1.88}}, {"molecules": 6, "per_nm2": 5.4, "is": "one more than the full layer", "bonds_to_the_face": {"S–Al": {"for_each_molecule": 1.5, "mean_Å": 2.35}}, "heights_Å": [9.9, 10.1, 10.9, 11.4, 11.7, 12.0], "spacing_Å": 3.5, "hidden_share": 0.99, "widest_opening_Å": 0.5, "charge_e": -0.78, "protons_on_the_face": {"O–H": 2}, "dipole_e_Å": -0.01, "levels_from_the_vacuum_eV": {"highest_filled": -4.87, "lowest_empty": -1.69}}]}, "full_layer": {"criterion": "By our own criterion the layer is full once further molecules would each gain over 0.7 eV less than the first, on average. That includes 0.2 eV, as its first molecule lies deeper than in the separate calculation on the clean face. The rest is the least limit that we use.", "molecules": 5, "per_nm2": 4.5, "count_by_each_method_among_the_listed_coverages": {"r²SCAN+rVV10": 5, "rev-vdW-DF2": 5, "optB88-vdW": 5, "HSE06-D3(BJ)": 5, "ωB97M-V": 5}}, "values": [{"quantity": "the energy of adding the first molecule", "eV": {"r²SCAN+rVV10": -0.32, "rev-vdW-DF2": -0.27, "optB88-vdW": -0.52, "HSE06-D3(BJ)": -0.57, "ωB97M-V": -0.42}, "agreement": "The slab's 5 methods with dispersion agree on the sign, and span 0.30 eV, or 94% of r²SCAN+rVV10's value."}, {"quantity": "the mean energy of adding a molecule, up to the full layer", "eV": {"r²SCAN+rVV10": -0.14, "rev-vdW-DF2": -0.17, "optB88-vdW": -0.43, "HSE06-D3(BJ)": -0.36, "ωB97M-V": -0.3}, "agreement": "The slab's 5 methods with dispersion agree on the sign, and span 0.29 eV, or 207% of r²SCAN+rVV10's value."}], "structure": {"about": "The full layer as r²SCAN+rVV10 relaxed it, in Å, without the hydrogens on carbon. The vacuum lies along +z.", "cell_in_the_plane": [[10.36, 0.0], [-0.07, 10.7]], "molecules": ["C 0.62 7.87 25.40; C 1.50 7.64 24.17; C 1.02 6.51 23.26; C 1.96 6.28 22.09; C 1.59 5.12 21.18; C 2.57 4.99 20.02; C 2.37 3.79 19.10; C 1.01 3.71 18.41; S 1.05 2.34 17.20", "C 3.86 10.73 26.25; C 4.95 10.61 25.19; C 4.69 9.46 24.23; C 5.76 9.26 23.18; C 5.45 8.11 22.23; C 6.46 7.93 21.11; C 6.10 6.77 20.19; C 7.07 6.57 19.04; S 6.45 5.20 17.99", "C 6.89 17.27 25.60; C 7.79 16.87 24.44; C 7.26 15.66 23.68; C 8.11 15.26 22.48; C 7.50 14.08 21.74; C 8.25 13.60 20.51; C 7.58 12.35 19.97; C 8.22 11.67 18.77; S 7.60 12.36 17.18", "C 8.86 11.42 24.60; C 9.83 11.28 23.44; C 9.47 10.13 22.51; C 10.40 10.00 21.31; C 10.04 8.85 20.39; C 11.01 8.67 19.23; C 10.74 7.40 18.43; C 11.68 7.16 17.25; S 11.34 8.32 15.85", "C 3.08 14.19 24.40; C 3.88 13.81 23.16; C 3.31 12.61 22.41; C 4.16 12.25 21.20; C 3.60 11.11 20.36; C 4.42 10.84 19.11; C 4.00 9.57 18.37; C 4.81 9.32 17.10; S 3.98 10.07 15.63"], "atoms_of_the_face_that_they_are_bonded_to": "Al 2.97 8.25 14.73; Al 9.59 2.52 15.83; Al 5.64 0.42 14.02; Al 8.20 10.60 15.80; Al 9.74 6.94 14.44; Al 7.53 5.24 16.03"}, "notes_on_the_results": {"doubts": ["At 200 °C, with the inhibitor at 100 Pa and what it gives off at 0.1 Pa, this layer's free energy is about 0.4 eV a cell above that of a layer of 1 molecule, by r²SCAN+rVV10 and a lone molecule's thermal terms. So it would fill only with more of the inhibitor, or less of that gas."]}, "run_times": ["search for a layer's packing with the learned potential PET-MAD and D3(BJ), 7 runs (137 to 293 atoms): 560 to 2,206 s each on 32 vCPUs (AMD EPYC, Intel Xeon).", "r²SCAN+rVV10 relaxation, with the learned potential PET-MAD choosing the steps, 4 runs (111 to 231 atoms): 31 to 415 s each on 16 vCPUs (Intel Xeon).", "r²SCAN+rVV10 single point, with a search for lower electronic states, 11 runs (111 to 279 atoms): 58 to 179 s each on 16 vCPUs (AMD EPYC, Intel Xeon).", "anneals by molecular dynamics, and relaxations with a learned potential, and not DFT, 7 runs (135 to 279 atoms): 140 to 219 s each on one shared H100.", "r²SCAN+rVV10 start of a relaxation, with the learned potential PET-MAD choosing the steps, 35 runs (135 to 279 atoms): 52 to 497 s each on 16 vCPUs (AMD EPYC, Intel Xeon).", "r²SCAN+rVV10 relaxation of a molecule in the DFT code, with the learned potential PET-MAD choosing the steps, 2 runs (3 to 27 atoms): 46 to 57 s each on 8 vCPUs (AMD EPYC, Intel Xeon).", "r²SCAN+rVV10 single point of a molecule in the DFT code, with a search for lower electronic states, 2 runs (3 to 27 atoms): 43 to 53 s each on 8 vCPUs (AMD EPYC, Intel Xeon).", "search for a layer's weakest molecule with the learned potential PET-MAD and D3(BJ), 2 runs (241 to 267 atoms): 191 to 220 s each on 16 vCPUs (AMD EPYC).", "rev-vdW-DF2 single point, with a search for lower electronic states, 7 runs (111 to 255 atoms): 35 to 84 s each on 16 vCPUs (AMD EPYC, Intel Xeon).", "optB88-vdW single point, with a search for lower electronic states, 7 runs (111 to 255 atoms): 40 to 171 s each on 16 vCPUs (AMD EPYC, Intel Xeon).", "HSE06-D3(BJ) single point, with a search for lower electronic states, 7 runs (111 to 255 atoms): 205 to 713 s each on 16 vCPUs (AMD EPYC, Intel Xeon).", "ωB97M-V single point, with a search for lower electronic states, 7 runs (111 to 255 atoms): 532 to 1,914 s each on 16 vCPUs (AMD EPYC, Intel Xeon).", "rev-vdW-DF2 single point of a molecule in the DFT code, with a search for lower electronic states, 2 runs (3 to 27 atoms): 32 to 38 s each on 8 vCPUs (AMD EPYC, Intel Xeon).", "optB88-vdW single point of a molecule in the DFT code, with a search for lower electronic states, 2 runs (3 to 27 atoms): 36 to 38 s each on 8 vCPUs (AMD EPYC, Intel Xeon).", "HSE06-D3(BJ) single point of a molecule in the DFT code, with a search for lower electronic states (27 atoms): 10 s on one H200.", "ωB97M-V single point of a molecule in the DFT code, with a search for lower electronic states (27 atoms): 104 s on 16 vCPUs (AMD EPYC).", "HSE06-D3(BJ) single point of a molecule in the DFT code, with a search for lower electronic states (3 atoms): 34 s on 8 vCPUs (Intel Xeon).", "ωB97M-V single point of a molecule in the DFT code, with a search for lower electronic states (3 atoms): 107 s on 8 vCPUs (Intel Xeon)."]}